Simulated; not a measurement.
{"formula": "Ba3(Te2O5)(TeO3)Br2", "space_group": "Pnma", "property": "orbital make-up of the electronic states", "method": {"name": "r²SCAN, with Löwdin's projections of the states", "program": "our DFT code", "known_error": "In our tests on 61 crystals, our DFT code and VASP agreed within 0.05 eV on a centre and 1 point on a share nine times in ten, but another choice of orbitals often changes a share by 10 to 60% of itself, and typically moves a centre by 0.1 eV, or by 0.3 for an early metal's d and 0.7 for a metal's p."}, "notes": ["Our DFT code projects the states on free atoms' orbitals, made orthogonal by Löwdin's method, and our own script averages over energy, so counts and shares are approximate.", "A shell's centre is the mean energy of the middle 80% of its filled states, over all its element's atoms, and its marks are the means around their 10% and 90% points. Its count includes its share of the bonds, so a formally empty shell has one too.", "What a shell has below the lowest energy that is counted, as in the 2s bands of N, O and F, is left out, so its count can be short.", "Energies are from the valence-band top, and states are counted down to −12 eV, or −17 for Ba 5p and Te 5s. A shell may have gaps between its marks, so its centre is a mean and needn't be a level. Weight in a distant band can pull a mark far out, and the centre too.", "The shares of the highest filled and the lowest empty state are means over any states that are degenerate with them. Those within 0.3 eV can differ, since a flatter band nearby can outweigh that state.", "The rest of the states lies in shells that aren't named, such as most elements' outer s, or in no orbital, as between the atoms. Most metals' empty p shells aren't projected on, so their neighbours' counts and shares take in part of that weight.", "The empty d shell of Ba is projected on for the shares, and not for the counts.", "The d shell of Ba is wide enough to take in part of the neighbours' states, so its weight in the filled states can be too high.", "These states are calculated without spin–orbit coupling, which would split Ba 5p, Br 4p and Te 5p.", "The remaining notes are on the crystal's structure and ground state.", "The gap in r²SCAN is typically 20 to 30% too narrow, by our tests."], "values": {"filled_shells": {"Ba 5p": {"electrons_per_atom": 5.9, "centre_eV": -10.41, "lower_mark_eV": -10.6, "upper_mark_eV": -9.4}, "Te 5s": {"electrons_per_atom": 1.3, "centre_eV": -7.93, "lower_mark_eV": -10.4, "upper_mark_eV": -1.0}, "Te 5p": {"electrons_per_atom": 2.0, "centre_eV": -3.82, "lower_mark_eV": -6.2, "upper_mark_eV": -1.4}, "Br 4p": {"electrons_per_atom": 5.7, "centre_eV": -0.88, "lower_mark_eV": -1.9, "upper_mark_eV": -0.3}, "O 2p": {"electrons_per_atom": 5.1, "centre_eV": -2.06, "lower_mark_eV": -5.3, "upper_mark_eV": -0.6}}, "shares_within_0.3_eV_of_the_valence_band_top_percent": {"Br 4p": 47, "O 2p": 37, "Te 5p": 6, "Te 5s": 6, "Ba 5d": 2, "the rest": 2}, "shares_within_0.3_eV_of_the_conduction_band_bottom_percent": {"Te 5p": 53, "O 2p": 24, "Ba 5d": 5, "Br 4p": 3, "Te 5s": 1, "the rest": 14}, "shares_of_the_highest_filled_state_percent": {"O 2p": 46, "Br 4p": 31, "Te 5p": 9, "Te 5s": 9, "Ba 5d": 2, "the rest": 3}, "shares_of_the_lowest_empty_state_percent": {"Te 5p": 53, "O 2p": 23, "Ba 5d": 7, "Br 4p": 2, "Te 5s": 1, "the rest": 14}}, "structure": {"cell": {"a": 12.704, "b": 5.981, "c": 18.244}, "sites": [["Ba", "4c", 0.0405, 0.25, 0.1969], ["Ba", "4c", 0.3559, 0.25, 0.0825], ["Ba", "4c", 0.3721, 0.25, 0.5159], ["Te", "4c", 0.1292, 0.25, 0.8932], ["Te", "4c", 0.2557, 0.25, 0.7024], ["Te", "4c", 0.4589, 0.25, 0.8425], ["Br", "4c", 0.0977, 0.25, 0.5031], ["Br", "4c", 0.2507, 0.25, 0.3165], ["O", "4c", 0.197, 0.25, 0.9835], ["O", "4c", 0.3998, 0.25, 0.7428], ["O", "8d", 0.0339, 0.0172, 0.9118], ["O", "8d", 0.0451, 0.0129, 0.6811], ["O", "8d", 0.2098, 0.5196, 0.139]], "relaxed_in": "r²SCAN", "starting_structure": "a calculated one from the Materials Project"}, "ground_state": {"method": "r²SCAN", "program": "our DFT code", "energy_above_hull_meV_per_atom": 0, "magnetic_order": "none"}, "notes_on_the_results": {"notes": ["The highest energy at which Ba 5p holds most of the states is −10.13 eV, and the next band begins 0.10 eV above that."]}, "run_times": {"this_property": ["Our DFT code, r²SCAN single point with density of states, 2 runs (64 atoms, 45 k-points, 150-point k-mesh for the density of states): 3.5 to 4.0 min each on 16 vCPUs (AMD EPYC).", "Of these, the runs added for the analysis of the shells (methods run: r²SCAN) used 55 vCPU-minutes.", "Of these, the runs added for the analysis of the band edges (methods run: r²SCAN) used 63 vCPU-minutes.", "A calculation may also rest on runs that weren't added for it."]}}